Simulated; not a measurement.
{"formula": "La2Pt4SnSi3", "space_group": "P-4m2", "property": "Mössbauer parameters", "of": {"nucleus": "119Sn"}, "method": {"name": "r²SCAN", "program": "dft", "known_error": "In our tests its isomer shifts missed 27 measured ones by 0.12 mm/s on average, and its splittings were typically a quarter off, and too large for tin(II)."}, "notes": ["The parameters are for atoms at rest. Velocities are for the γ ray of 23.87 keV. The splitting has the sign of eQVzz, for the excited level's tabulated quadrupole moment Q of −132 mb (Stone, IAEA, INDC(NDS)-0833, 2021).", "The isomer shift is against CaSnO₃ or SnO₂, from the density at the nucleus by a straight line that is fitted to the measured shifts of 27 sites. How well it ranks similar crystals hasn't been tested.", "Spin–orbit coupling is left out, which can move the gradients at and beside Pt and Sn. In our tests it moved some heavy elements' by next to nothing, and Bi's in Bi₂Se₃ by over half."], "structure": {"cell": {"a": 4.366, "c": 10.152}, "sites": [["La", "2g", 0, 0.5, 0.2441], ["Pt", "1a", 0, 0, 0], ["Pt", "1b", 0.5, 0.5, 0], ["Pt", "2g", 0, 0.5, 0.6402], ["Sn", "1c", 0.5, 0.5, 0.5], ["Si", "1d", 0, 0, 0.5], ["Si", "2g", 0, 0.5, 0.8786]], "relaxed_in": "r²SCAN", "starting_structure": "a calculated one from the Alexandria database"}, "values": {"sites": {"Sn": {"isomer_shift_mm_per_s": 1.57, "quadrupole_splitting_mm_per_s": 1.15, "Vzz_1e21_V_per_m2": -13.9, "asymmetry": 0, "Vzz_axis": "along c"}}}, "ground_state": {"method": "r²SCAN", "program": "dft", "energy_above_hull_meV_per_atom": 49, "magnetic_order": "none"}, "notes_on_the_results": {"notes": ["By Löwdin's projections, Sn's valence shell holds 1.32 s and 2.78 p electrons, of which the p orbital along the axis of Vzz holds 1.04 electrons, and the two across it 0.87 each on average. These counts move charge from anions to cations, so they compare only between sites with like neighbours, and to about 0.03 electron. In our tests an imbalance of under 0.2 electron followed the gradient poorly. In a few test crystals an s electron was worth about +3.6 mm/s of shift, and a p electron −0.4."]}, "run_times": {"this_property": ["r²SCAN single point with electric field gradients (10 atoms, 2,028 k-points): 26 s on 16 vCPUs (AMD EPYC).", "r²SCAN single point with electric field gradients (10 atoms, 968 k-points): 44 s on 4 vCPUs (AMD EPYC).", "r²SCAN single point (10 atoms, 486 k-points): 42 s on 4 vCPUs (AMD EPYC).", "Together these used 13 vCPU-minutes."]}}